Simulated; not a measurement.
{"formula": "Ba3CoO4", "space_group": "C2/c", "property": "electronic permittivity and Born charges", "method": {"name": "HSE06 perturbation theory, with the ions held, on the structure from r²SCAN+U (U = 2.3 eV on Co), in its magnetic order", "program": "dft", "known_error": "In our tests of HSE06 on 15 magnetic insulators, beside four in which it gave no value or didn't finish, the electronic permittivity was typically 6% from the measured one, and no crystal's mean error was much over 10%, except in two compounds of Eu, whose values were 20 and 51% too high."}, "notes": ["The indices and the reflectance, at normal incidence, hold well below the gap and above the vibrations, and the polarisability is by Clausius and Mossotti's relation. A single permittivity is a mean over directions, and the single index and the reflectance follow from the mean electronic permittivity. The principal indices are listed lowest first, and the birefringence is their spread.", "Tensors have x along a and y in the plane of a and b, and a Born tensor is that of the atom at its site's listed position, with a row for each direction of the field. An element's sites are numbered in the structure's order.", "The remaining notes are on the crystal's structure and ground state.", "In our tests on oxides, the gap in r²SCAN with a U missed measured ones by 0.5 eV on average, and was about as often too wide as too narrow.", "r²SCAN+U can choose the wrong magnetic order, or give one to a crystal that really has none.", "With a U, an order of the d orbitals can distort a crystal far more than it really does."], "caution": "Some of these results are doubtful; see the notes after them.", "values": {"electronic_permittivity": 3.98, "refractive_index": 1.99, "principal_refractive_indices": [1.958, 1.99, 2.034], "birefringence": 0.076, "reflectance_below_the_gap": 0.11, "electronic_polarisability_Å3_per_formula_unit": 17.7, "electronic_permittivity_tensor": [[3.88, 0, 0.11], [0, 3.96, 0], [0.11, 0, 4.09]], "born_charges_e": [{"site": "Ba1", "mean": 2.7, "tensor": [[2.79, 0, 0.07], [0, 2.87, 0], [-0.03, 0, 2.45]]}, {"site": "Ba2", "mean": 2.74, "tensor": [[2.7, -0.21, -0.02], [-0.14, 2.67, -0.07], [0.03, -0.13, 2.85]]}, {"site": "Co", "mean": 1.8, "tensor": [[0.17, 0, 1.45], [0, 1.93, 0], [1.42, 0, 3.3]]}, {"site": "O1", "mean": -2.71, "tensor": [[-2.63, 0.02, -0.12], [-0.1, -2.77, -0.12], [-0.12, 0.23, -2.75]]}, {"site": "O2", "mean": -2.46, "tensor": [[-2.05, 0, -0.31], [0, -2.92, 0], [-0.38, 0, -2.4]]}, {"site": "O3", "mean": -2.41, "tensor": [[-1.85, -0.21, -0.52], [-0.3, -2.23, -0.37], [-0.47, -0.31, -3.15]]}]}, "structure": {"cell": {"a": 11.942, "b": 7.858, "c": 7.214, "beta": 118.21}, "sites": [["Ba", "4e", 0, 0.6681, 0.25], ["Ba", "8f", 0.2055, 0.0378, 0.6635], ["Co", "4e", 0, 0.2578, 0.25], ["O", "4c", 0.25, 0.25, 0], ["O", "4e", 0, 0.0153, 0.25], ["O", "8f", 0.1181, 0.3615, 0.4889]], "relaxed_in": "r²SCAN+U (U = 2.3 eV on Co)", "starting_structure": "a guess, made by putting other elements into another crystal's structure, and relaxing or resizing it with learned potentials"}, "ground_state": {"method": "r²SCAN+U", "program": "dft", "energy_above_hull_meV_per_atom": 17, "magnetic_order": "ferromagnetic", "kind_of_order_is_decided_in_this_method": false}, "notes_on_the_results": {"notes": ["The structure's stability wasn't tested in HSE06. In r²SCAN+U a vibration at Γ is imaginary, at 229i cm⁻¹.", "The remaining notes are on the crystal's structure and ground state.", "The crystal's relaxation began in space group R-3c with 16 atoms in the primitive cell, and didn't keep that symmetry.", "The magnetic order is undecided, since the lowest states are too close to rank with confidence.", "The gap depends on the order: in r²SCAN+U and on the same k-points, another state, with opposed spins and no net moment, has a gap that is 0.09 eV wider."]}, "run_times": {"this_property": ["HSE06 single point (16 atoms, 18 k-points, spin-polarised): 3.0 min on 16 vCPUs (Intel Xeon).", "HSE06 DFPT permittivity and Born charges with their ground state (16 atoms, 18 k-points, further k-points of its own for the field's response, spin-polarised): 7.5 min on 32 vCPUs (Intel Xeon).", "Together these used 4.8 vCPU-hours."]}}